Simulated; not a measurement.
{"formula": "HfAuB", "space_group": "Cmcm", "property": "relaxed structure and formation energy", "method": {"name": "r²SCAN", "program": "our DFT code", "known_error": "On alloys and other crystals with few anions or none in our tests, it missed measured formation enthalpies by 0.05 eV per atom and volumes by 1.5% on average. Its competing phases and elements may have used any of our builds. Put on one zero, their energies agreed within 0.13 meV per atom in nine of ten, but about one magnetic run in fifty ended in another state."}, "notes": ["A learned potential took the relaxation's first steps, and DFT finished it. No distortion of lower symmetry was looked for, except any that an order of spins or orbitals brings, so the crystal may be unstable against one.", "The values with spin–orbit coupling rest on a further run, with no atom moved. All the others leave it out. In our tests on six compounds, our DFT code and VASP differed by 0.01 eV per atom on average in the coupling's effect on the formation energy.", "The hull is built from a list of measured and predicted phases of these elements, in the same method. Most of those were relaxed by a learned potential and then loosely by DFT, which in a few left the potential's cell as it was.", "In our tests the cohesive energies of 22 transition metals missed by 0.4 eV per atom on average, and a compound carries its elements' errors in proportion.", "The states at the Fermi level are averaged over about 0.1 eV.", "The formation energy is relative to hcp Hf, fcc Au and α-rhombohedral B.", "Our list of phases has no other structure of this formula, so none was compared."], "structure": {"cell": {"a": 3.569, "b": 14.649, "c": 3.218}, "sites": [["Hf", "4c", 0, 0.0889, 0.25], ["Au", "4c", 0, 0.3016, 0.25], ["B", "4c", 0, 0.4714, 0.25]], "relaxed_in": "r²SCAN", "before_relaxation": {"source": "a calculated one from the Alexandria database", "space_group": "Cmcm", "cell": {"a": 3.586, "b": 14.804, "c": 3.227}, "sites": [["Hf", "4c", 0, 0.0882, 0.25], ["Au", "4c", 0, 0.3025, 0.25], ["B", "4c", 0, 0.4719, 0.25]]}}, "values": {"formation_energy_eV_per_atom": -0.756, "energy_above_hull_meV_per_atom": 77, "cohesive_energy_eV_per_atom": 6.08, "band_gap_eV": 0.0, "states_at_fermi_level_per_eV_per_atom": 0.22, "unenhanced_sommerfeld_coefficient_mJ_per_K2_per_mol_of_atoms": 0.52, "density_g_per_cm3": 15.25, "volume_Å3_per_atom": 14.02, "magnetic_order": "none", "formation_energy_with_spin_orbit_eV_per_atom": -0.771, "band_gap_with_spin_orbit_eV": 0.0, "states_at_fermi_level_with_spin_orbit_per_eV_per_atom": 0.22, "dimensions_of_bonding": 3, "is_polar": false, "nearest_neighbours_Å": {"B–B": 1.81, "Hf–B": 2.48, "Au–B": 2.49}, "neighbours": {"Hf": "6 B (2 at 2.48 and 4 at 2.56 Å), 5 Au (4 at 2.89 and 1 at 3.12 Å) and 6 Hf (2 at 3.06, 2 at 3.22 and 2 at 3.57 Å)", "Au": "1 B at 2.49 Å, 6 Au (4 at 2.84 and 2 at 3.22 Å) and 5 Hf (4 at 2.89 and 1 at 3.12 Å)", "B": "2 B at 1.81 Å (125° apart), 6 Hf (2 at 2.48 and 4 at 2.56 Å) and 1 Au at 2.49 Å"}, "lowest_mixture_of_other_formulas": [{"formula": "HfAu2", "space_group": "I4/mmm", "share_of_atoms": 0.5, "formation_energy_eV_per_atom": -0.596, "structure_is_from": "the Materials Project"}, {"formula": "HfB2", "space_group": "P6/mmm", "share_of_atoms": 0.5, "formation_energy_eV_per_atom": -1.07, "structure_is_from": "the Materials Project"}], "energy_above_that_mixture_meV_per_atom": 77}, "notes_on_the_results": {"notes": ["No lower state came from starting with parallel spins.", "Its electrons could fill whole bands, but these overlap the next by at least 1.57 eV."]}, "run_times": {"relaxation_and_ground_state": ["The learned potential PET-MAD, first guess at the structure, which DFT may not use (6 atoms): 17 s on 4 vCPUs (AMD EPYC).", "Our DFT code, r²SCAN single point, 5 runs (6 atoms): from 8 s (120 k-points, spin-polarised) to 20 s (1,024 k-points) on 4 vCPUs, summing to 56 s.", "Our DFT code, r²SCAN relaxation (6 atoms, 448 k-points, 5 steps): 24 s on 4 vCPUs (Intel Xeon).", "Our DFT code, r²SCAN single point with band energies (6 atoms, 512 k-points, bands at 418 k-points): 8 s on 16 vCPUs (AMD EPYC).", "Our DFT code, r²SCAN single point with density of states (6 atoms, 256 k-points, 2,048-point k-mesh for the density of states): 22 s on 4 vCPUs (Intel Xeon).", "Our DFT code, r²SCAN+SOC single point with density of states (6 atoms, 256 k-points, 2,048-point k-mesh for the density of states): 21 s on 16 vCPUs (AMD EPYC).", "Together these used 16 vCPU-minutes."]}}